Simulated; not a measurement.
{"formula": "Pd8Si", "space_group": "I4/mmm", "property": "plasma frequency and Fermi velocity", "method": {"name": "r²SCAN", "program": "The DFT code and BoltzTraP2 26.3.1", "known_error": "In our tests on 28 metals, its plasma frequencies missed the measured ones by 13% in the median and were mostly too high, most of all in the magnets Fe and FeSn, at 1.7 and 2.6 times the measured."}, "notes": ["BoltzTraP2 interpolated the bands from 997 irreducible k-points. The sums over the Fermi surface are at 300 K, without spin–orbit coupling. The plasma frequency is Drude's, unscreened. All electrons are taken to have one mean free path λ, which isn't calculated. Correlations that make electrons heavier are left out."], "values": {"plasma_frequency_eV": 5.45, "rms_fermi_velocity_1e5_m_per_s": 3.74, "resistivity_times_mean_free_path_1e-16_ohm_m2": 7.57, "lowest_plasma_frequency_eV": 5.16, "highest_plasma_frequency_eV": 6.0, "resistivity_times_mean_free_path_along_best_axis_1e-16_ohm_m2": 6.4, "resistivity_times_mean_free_path_along_worst_axis_1e-16_ohm_m2": 8.33}, "structure": {"cell": {"a": 8.187, "c": 3.903}, "sites": [["Pd", "8h", 0.3378, 0.3378, 0], ["Pd", "8i", 0.3278, 0, 0], ["Si", "2a", 0, 0, 0]], "relaxed_in": "r²SCAN", "starting_structure": "a calculated one from the Alexandria database"}, "ground_state": {"method": "r²SCAN", "program": "dft", "energy_above_hull_meV_per_atom": 83, "magnetic_order": "none"}, "notes_on_the_results": {"notes": ["The plasma frequency is 5.16 eV in the ab plane and 6.00 along c, with a root mean square of 5.45. On their own k-mesh, these sums have 1.18 states per eV and atom at the Fermi level.", "The resistivity times λ is 8.33 × 10⁻¹⁶ Ω m² in the ab plane and 6.40 along c, with a harmonic mean of 7.57."]}, "run_times": {"this_property": ["r²SCAN single point with band energies, 2 runs (9 atoms, 320 k-points): 19 s (bands at 78 k-points) and 20 s (bands at 159 k-points) on 4 vCPUs (AMD EPYC).", "r²SCAN single point with band energies, 5 runs (9 atoms, 320 k-points): from 10 s (bands at 320 k-points) to 21 s (bands at 997 k-points) on 16 vCPUs (AMD EPYC), summing to 74 s.", "BoltzTraP2, band interpolation and Boltzmann transport, 4 runs (9 atoms, 8 bands): from 10 s (159 irreducible k-points) to 16 s (997 irreducible k-points) on 4 vCPUs (AMD EPYC), summing to 50 s.", "Together these used 26 vCPU-minutes."]}}